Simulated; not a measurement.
{"formula": "Sc3MnB7", "space_group": "Cmcm", "property": "orbital make-up of the electronic states", "method": {"name": "r²SCAN, with Löwdin's projections of the states", "program": "our DFT code", "known_error": "In our tests on 61 crystals, our DFT code and VASP agreed within 0.05 eV on a centre and 1 point on a share nine times in ten, but another choice of orbitals often changes a share by 10 to 60% of itself, and typically moves a centre by 0.1 eV, or by 0.3 for an early metal's d and 0.7 for a metal's p."}, "notes": ["Our DFT code projects the states on free atoms' orbitals, made orthogonal by Löwdin's method, and our own script averages over energy, so counts and shares are approximate.", "A shell's centre is the mean energy of the middle 80% of its filled states, over all its element's atoms, and its marks are the means around their 10% and 90% points. Its count includes its share of the bonds, so a formally empty shell has one too.", "Energies are from the Fermi level, and states are counted down to −12 eV, or −17 for Sc 3d and B 2p. A shell may have gaps between its marks, so its centre is a mean and needn't be a level. Weight in a distant band can pull a mark far out, and the centre too.", "Densities of states are of both spins, and are converged to about 5%, except beside narrow peaks and in dips. Those at the Fermi level are averaged over about 0.1 eV, so beside a steep edge they take in its tail.", "The rest of the states lies in shells that aren't named, such as most elements' outer s, or in no orbital, as between the atoms. Most metals' empty p shells aren't projected on, so their neighbours' counts and shares take in part of that weight.", "The d shell of Sc is wide enough to take in part of the neighbours' states, so its weight in the filled states and at the Fermi level can be too high.", "The remaining notes are on the crystal's structure and ground state.", "r²SCAN can give a metal moments that are too large, or that the real one lacks, and can choose the wrong order."], "caution": "The crystal's structure or ground state is in some doubt; see the notes after the results.", "structure": {"cell": {"a": 3.241, "b": 14.868, "c": 8.95}, "sites": [["Sc", "4c", 0, 0.2447, 0.25], ["Sc", "8f", 0, 0.1062, 0.5572], ["Mn", "4c", 0, 0.0514, 0.25], ["B", "4c", 0, 0.4482, 0.25], ["B", "8f", 0, 0.272, 0.533], ["B", "8f", 0, 0.368, 0.6508], ["B", "8f", 0, 0.4824, 0.5946]], "relaxed_in": "r²SCAN", "starting_structure": "a calculated one from the Alexandria database"}, "values": {"filled_shells": {"Sc 3d": {"electrons_per_atom": 1.8, "centre_eV": -2.85, "lower_mark_eV": -8.0, "upper_mark_eV": -0.5}, "Mn 3d": {"electrons_per_atom": 5.7, "centre_eV": -2.71, "lower_mark_eV": -5.9, "upper_mark_eV": -1.0}, "B 2p": {"electrons_per_atom": 2.6, "centre_eV": -4.33, "lower_mark_eV": -9.1, "upper_mark_eV": -1.7}}, "states_at_the_fermi_level_per_eV_per_atom": 0.3, "mean_states_per_eV_per_atom_in_ranges_from_the_fermi_level": {"−1.5 to 0 eV": 0.25, "−0.3 to 0 eV": 0.19, "0 to 0.3 eV": 0.31, "0 to 1.5 eV": 0.32}, "shares_at_the_fermi_level_percent": {"Sc 3d": 51, "Mn 3d": 27, "B 2p": 17, "the rest": 5}, "states_at_the_fermi_level_per_eV_per_atom_of_its_element": {"Sc 3d": 0.56, "Mn 3d": 0.87, "B 2p": 0.079}}, "ground_state": {"method": "r²SCAN", "program": "our DFT code", "energy_above_hull_meV_per_atom": 8, "magnetic_order": "antiferromagnetic", "kind_of_order_is_decided_in_this_method": false}, "notes_on_the_results": {"notes": ["Within 1.5 eV of the Fermi level the density of states, per eV and atom and averaged over about 0.1 eV, is highest (0.45) at the lower end of that range. Within 1.5 eV of the Fermi level it is lowest (0.16) at −0.15 eV.", "The remaining notes are on the crystal's structure and ground state.", "The magnetic order is undecided, since the lowest states are too close to rank with confidence."]}, "run_times": {"this_property": ["Our DFT code, r²SCAN single point with density of states (22 atoms, 484 k-points, 3,528-point k-mesh for the density of states, spin-polarised): 6.4 min on 16 vCPUs (AMD EPYC)."]}}